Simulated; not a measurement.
{"formula": "Ce4C2IBr4", "space_group": "C2/m", "property": "relaxed structure and formation energy", "method": {"name": "r²SCAN+rVV10", "program": "dft", "known_error": "On compounds with a large volume per atom in our tests, it missed measured formation enthalpies by 0.06 eV per atom and volumes by 1.7% on average. Its competing phases and elements may have used any of our builds. Put on one zero, their energies agreed within 0.13 meV per atom in nine of ten, but about one magnetic run in fifty ended in another state."}, "notes": ["A learned potential took the relaxation's first steps, and DFT finished it. No distortion of lower symmetry was looked for, except any that an order of spins or orbitals brings, so the crystal may be unstable against one.", "The values with spin–orbit coupling rest on a further run, with no atom moved and the spins started along c. All the others leave it out.", "The hull is built from a list of measured and predicted phases of these elements, in the same method. Most of those were relaxed by a learned potential and then loosely by DFT, which in a few left the potential's cell as it was.", "The states at the Fermi level are averaged over about 0.1 eV.", "A label such as Ce1 counts that element's sites, in the structure's order.", "r²SCAN leaves the 4f electron of trivalent Ce at the Fermi level, which can make an insulator a metal. A partly filled 4f shell has several states in r²SCAN, and a calculation can end in one that is up to 0.1 eV per atom above the lowest.", "Without a U, r²SCAN+rVV10 can turn an insulating oxide or halide with moments into a metal.", "r²SCAN+rVV10 can give a metal moments that are too large, or that the real one lacks, and can choose the wrong order.", "The moment on Ce is the spin alone, without the orbital moment, which opposes the spin and is usually larger."], "caution": "Some of these results are doubtful; see the notes after them.", "values": {"formation_energy_eV_per_atom": -1.537, "energy_above_hull_meV_per_atom": 1, "cohesive_energy_eV_per_atom": 5.19, "band_gap_eV": 0.0, "states_at_fermi_level_per_eV_per_atom": 0.15, "unenhanced_sommerfeld_coefficient_mJ_per_K2_per_mol_of_atoms": 0.36, "density_g_per_cm3": 5.51, "volume_Å3_per_atom": 28.25, "magnetic_order": "ferrimagnetic", "kind_of_order_is_decided_in_this_method": false, "net_moment_μB_per_formula_unit": 0.28, "formation_energy_with_spin_orbit_eV_per_atom": -1.53, "band_gap_with_spin_orbit_eV": 0.0, "states_at_fermi_level_with_spin_orbit_per_eV_per_atom": 0.16, "dimensions_of_bonding": 3, "is_polar": false, "nearest_neighbours_Å": {"C–C": 1.41, "Ce–C": 2.28, "Ce–Br": 2.99, "Ce–I": 3.3}, "neighbours": {"Ce1": "1 C at 2.28 Å, 5 Br (2 at 2.99, 2 at 3.07 and 1 at 3.23 Å) and 6 Ce (2 at 3.92, 2 at 3.96 and 2 at 3.97 Å) [CeCBr₅ octahedron, uneven bonds, angles 79 to 99°]", "Ce2": "4 C (2 at 2.66 and 2 at 2.68 Å), 2 Br at 3.07 and 3.12 Å, 1 Ce at 3.29 Å and 2 I at 3.30 Å", "C": "1 C at 1.41 Å and 5 Ce (1 at 2.28, 2 at 2.66 and 2 at 2.68 Å)", "I": "4 Ce at 3.30 Å", "Br1": "4 Ce (2 at 3.07, 1 at 3.12 and 1 at 3.23 Å)", "Br2": "3 Ce (2 at 2.99 and 1 at 3.07 Å)"}, "lowest_mixture_of_other_formulas": [{"formula": "Ce4C2Br5", "space_group": "Immm", "share_of_atoms": 0.8, "formation_energy_eV_per_atom": -1.6, "structure_is_from": "the Materials Project"}, {"formula": "Ce4C2I5", "space_group": "C2/m", "share_of_atoms": 0.2, "formation_energy_eV_per_atom": -1.288, "structure_is_by_analogy": true}], "energy_above_that_mixture_meV_per_atom": 1}, "structure": {"cell": {"a": 19.295, "b": 3.959, "c": 8.566, "beta": 108.21}, "sites": [["Ce", "4i", 0.163, 0, 0.6185], ["Ce", "4i", 0.5009, 0, 0.693], ["C", "4i", 0.0386, 0, 0.5278], ["I", "2a", 0, 0, 0], ["Br", "4i", 0.3344, 0, 0.6535], ["Br", "4i", 0.3352, 0, 0.1187]], "relaxed_in": "r²SCAN+rVV10", "before_relaxation": {"source": "a calculated one from the Open Quantum Materials Database", "space_group": "C2/m", "cell": {"a": 19.78, "b": 4.054, "c": 8.764, "beta": 105.59}, "sites": [["Ce", "4i", 0.1582, 0, 0.6036], ["Ce", "4i", 0.4998, 0, 0.6944], ["C", "4i", 0.0367, 0, 0.5236], ["I", "2a", 0, 0, 0], ["Br", "4i", 0.3329, 0, 0.6569], ["Br", "4i", 0.339, 0, 0.1393]]}}, "notes_on_the_results": {"notes": ["Through its 1 C and 5 Br, Ce1 shares edges with 8 Ce, and a corner with 1 Ce (Ce–Br–Ce 179°). Through its 4 C, 2 I and 2 Br, Ce2 shares faces with 3 Ce, edges with 7 Ce, and corners with 3 Ce.", "The formation energy is relative to fcc Ce, graphite, solid I₂ and solid Br₂.", "Another structure of this formula, one from OQMD in space group C2/m too, with much the same sites, lies 13 meV per atom above the crystal.", "The magnetic order is undecided, since the lowest states are too close to rank with confidence."]}, "run_times": {"relaxation_and_ground_state": ["The learned potential PET-MAD, first guess at the structure, which DFT may not use (11 atoms): 11 s on 4 vCPUs (AMD EPYC).", "r²SCAN+rVV10 single point (11 atoms, 36 k-points, spin-polarised): 3.4 min on 4 vCPUs (Intel Xeon).", "r²SCAN+rVV10 single point, 22 runs (spin-polarised): from 34 s (11 atoms, 108 k-points, light settings) to 4.7 min (11 atoms, 405 k-points) on 16 vCPUs, summing to 43 min.", "r²SCAN+rVV10 relaxation, 2 runs (spin-polarised): 8.8 min (11 atoms, 144 k-points, 10 steps) and 18 min (22 atoms, 80 k-points, 5 steps) on 16 vCPUs (Intel Xeon).", "r²SCAN+rVV10 single point (11 atoms, 96 k-points, light settings): 43 s on 4 vCPUs (Intel Xeon).", "r²SCAN+rVV10 single point, 17 runs (spin-polarised): from 29 s (22 atoms, 48 k-points, light settings) to 6.4 min (22 atoms, 160 k-points) on 16 vCPUs, summing to 31 min.", "r²SCAN+rVV10 relaxation, 3 runs (22 atoms, 75 k-points, spin-polarised): from 2.4 min (6 steps) to 4.7 min (4 steps) on 16 vCPUs, summing to 9.7 min.", "r²SCAN+rVV10 single point with band energies (11 atoms, 330 k-points, bands at 340 k-points, spin-polarised): 1.8 min on 16 vCPUs (Intel Xeon).", "r²SCAN+rVV10 single point with density of states (11 atoms, 72 k-points, 576-point k-mesh for the density of states, spin-polarised): 50 s on 16 vCPUs (Intel Xeon).", "r²SCAN+rVV10+SOC single point with density of states (11 atoms, 72 k-points, 576-point k-mesh for the density of states): 2.4 min on 16 vCPUs (Intel Xeon).", "Together these used 31 vCPU-hours."]}}